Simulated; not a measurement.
{"formula": "InPuSn2Br8", "space_group": "P-1", "property": "orbital make-up of the electronic states", "method": {"name": "r²SCAN+U (U = 1 eV on Pu), with Löwdin's projections of the states", "program": "dft", "known_error": "We haven't tested it with a U on an f shell, and without a U another choice of orbitals often changes a share by 10 to 60% of itself, and typically moves a centre by 0.1 eV, or by 0.3 for an early metal's d and 0.7 for a metal's p."}, "notes": ["The DFT code projects the states on free atoms' orbitals, made orthogonal by Löwdin's method, and our own script averages over energy, so counts and shares are approximate.", "A shell's centre is the mean energy of the middle 80% of its filled states, over all its element's atoms, and its marks are the means around their 10% and 90% points. Its count includes its share of the bonds, so a formally empty shell has one too.", "Energies are from the valence-band top, and states are counted down to −12 eV, or −17 for In 5s, In 5p, Pu 6d, Sn 5s, Sn 5p and Br 4p. A shell may have gaps between its marks, so its centre is a mean and needn't be a level. Weight in a distant band can pull a mark far out, and the centre too.", "The U lowers the filled states of the shell that it acts on and raises the empty ones, so these figures depend on its size.", "In reality the 5f states of Pu are much changed by spin–orbit coupling and by correlation, which are left out, so their figures are only a rough guide.", "The shares of the highest filled and the lowest empty state are means over any states that are degenerate with them. Those within 0.3 eV can differ, since a flatter band nearby can outweigh that state.", "The rest of the states lies in shells that aren't named, such as most elements' outer s, or in no orbital, as between the atoms. Most metals' empty p shells aren't projected on, so their neighbours' counts and shares take in part of that weight.", "The d shell of Pu is wide enough to take in part of the neighbours' states, so its weight in the filled states can be too high.", "These states are calculated without spin–orbit coupling, which would split Br 4p, In 5p and Sn 5p.", "The remaining notes are on the crystal's structure and ground state.", "r²SCAN+U can choose the wrong magnetic order, or give one to a crystal that really has none."], "caution": "The crystal's structure or ground state is in some doubt; see the notes after the results.", "values": {"filled_shells": {"In 5s": {"electrons_per_atom": 1.9, "centre_eV": -2.32, "lower_mark_eV": -4.5, "upper_mark_eV": -0.3}, "In 5p": {"electrons_per_atom": 0.8, "centre_eV": null, "lower_mark_eV": null, "upper_mark_eV": -1.9}, "Pu 6d": {"electrons_per_atom": 1.8, "centre_eV": null, "lower_mark_eV": null, "upper_mark_eV": -1.8}, "Pu 5f": {"electrons_per_atom": 5.3, "centre_eV": -1.2, "lower_mark_eV": -2.5, "upper_mark_eV": -0.6}, "Sn 5s": {"electrons_per_atom": 1.9, "centre_eV": -5.43, "lower_mark_eV": -7.6, "upper_mark_eV": -0.9}, "Sn 5p": {"electrons_per_atom": 1.4, "centre_eV": null, "lower_mark_eV": null, "upper_mark_eV": -1.7}, "Br 4p": {"electrons_per_atom": 5.3, "centre_eV": -2.55, "lower_mark_eV": -4.0, "upper_mark_eV": -1.4}}, "shares_within_0.3_eV_of_the_valence_band_top_percent": {"Br 4p": 46, "In 5s": 38, "Sn 5s": 5, "Pu 5f": 4, "Sn 5p": 4, "Pu 6d": 1, "the rest": 2}, "shares_within_0.3_eV_of_the_conduction_band_bottom_percent": {"Pu 5f": 91, "Br 4p": 6, "Sn 5p": 1, "the rest": 1}, "shares_of_the_highest_filled_state_percent": {"Br 4p": 49, "In 5s": 32, "Sn 5s": 8, "Pu 5f": 7, "Sn 5p": 3, "the rest": 1}, "shares_of_the_lowest_empty_state_percent": {"Pu 5f": 91, "Br 4p": 4, "Sn 5p": 3, "the rest": 2}, "other_spins_edge_below_the_valence_band_top_eV": 0.09, "other_spins_edge_above_the_conduction_band_bottom_eV": 1.27, "top_and_bottom_have_opposite_spins": false}, "structure": {"cell": {"a": 6.663, "b": 7.193, "c": 9.379, "alpha": 86.19, "beta": 88.01, "gamma": 89.04}, "sites": [["In", "1a", 0, 0, 0], ["Pu", "1b", 0, 0, 0.5], ["Sn", "2i", 0.497, 0.5086, 0.755], ["Br", "2i", 0.2338, 0.8307, 0.2768], ["Br", "2i", 0.2446, 0.3326, 0.4695], ["Br", "2i", 0.2608, 0.8642, 0.725], ["Br", "2i", 0.2646, 0.3656, 0.0471]], "relaxed_in": "r²SCAN+U (U = 1 eV on Pu)", "starting_structure": "a calculated one from the Alexandria database"}, "ground_state": {"method": "r²SCAN+U", "program": "dft", "energy_above_hull_meV_per_atom": 41, "magnetic_order": "ferromagnetic", "kind_of_order_is_decided_in_this_method": false}, "notes_on_the_results": {"notes": ["Part of In 5p lies far down, among the s bands, which pull its lower mark down to −14.8 eV, and can pull its centre too, which comes out at −4.66 eV, so neither is given as a value.", "Part of Pu 6d lies far down, among the s bands, which pull its lower mark down to −14.8 eV, and can pull its centre too, which comes out at −5.16 eV, so neither is given as a value.", "Part of Sn 5p lies far down, among the s bands, which pull its lower mark down to −13.7 eV, and can pull its centre too, which comes out at −4.26 eV, so neither is given as a value.", "The remaining notes are on the crystal's structure and ground state.", "The crystal's relaxation moved far from the starting structure.", "The crystal's relaxation began in space group P2/m with 12 atoms in the primitive cell, and didn't keep that symmetry.", "The ground state's moments on plutonium are the spins alone, without the orbital moments that spin–orbit coupling brings. The real moments on plutonium, and their order, may be quite different, or they may vanish.", "The magnetic order is undecided, since the lowest states are too close to rank with confidence.", "The gap depends on the order: in r²SCAN+U and on the same k-points, another state, with opposed spins and no net moment, has a gap that is 0.06 eV wider.", "The electrons with a U may settle in several states, and this is the lowest that a search found in this cell. An order of f orbitals can distort a crystal far more here than it really does."]}, "run_times": {"this_property": ["r²SCAN+U single point with density of states (12 atoms, 48 k-points, 432-point k-mesh for the density of states, spin-polarised): 2.6 min on 16 vCPUs (Intel Xeon)."]}}